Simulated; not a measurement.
{"material": "amorphous Ta₀.₈Ge₀.₂O₂.₄ on 4H-SiC", "family": "amorphous insulators on GaN and silicon carbide", "design": {"channel": "4H-SiC", "host": "Ta", "guest": "Ge", "share": 0.2, "nitrogen": 0}, "what": "one cell of amorphous Ta₀.₈Ge₀.₂O₂.₄", "formula": "Ta24Ge6O72", "method": "Quenched from the melt with the learned potential PET-MAD, which also gave the vibrations, and relaxed with its cell in r²SCAN (our DFT code). The gap with vibrations is from one snapshot, so its difference from the gap at rest is noisy. A gap is at Γ. It passes over one filled level for every 20 anions, and up to as many empty ones that are spread over fewer than ten atoms. The optical permittivity is from r²SCAN in VASP.", "check_against_measurements": {"summary": "Barriers for holes were compared with 18 photoemission values from three groups, mostly of simple oxides on GaN. A change of insulator within one group's values was 0.63 eV off, against 1.03 eV for predicting no change, but among the metal oxides alone it was hardly better than predicting no change. Barriers for electrons failed the same check (1.6 eV off, no better than no change), and oxynitrides, the interface's own dipole and the other properties are unchecked.", "properties": {"barrier for holes": {"bar": "missed, with an error in a change of 0.63 eV, where 0.5 was allowed and predicting no change gives 1.03", "least_change_taken_as_resolved": "0.65 eV"}}, "failed": {"barrier for electrons": "an error in a change of 1.63 eV, against a bar of 0.50 and 1.60 for predicting no change"}}, "known_limit": "Against 12 measured cases on GaN and SiC, ten of this method's conduction edges were within about 0.8 eV, as often high as low. MgO's was about 3 eV too low, and that of an oxide of Al and Ti 1.5 eV too high. So a change in the barrier for electrons between insulators was no better than predicting none.", "caveats": ["By our own rule, a cell is partly crystallised if its cations' strongest Bragg peak is over half a perfect crystal's. Glassy ones have 0.15 to 0.4 of it, and some lie between.", "The hybrid's gaps of these glasses can miss those of real films by about 2 eV either way. Silica's is 9.9 eV against a measured 8.9 (Afanas'ev and Stesmans, 2000), and MgO's barriers on GaN are 2.3 eV for holes and 0.1 for electrons, against a measured 1.2 and 2.8 (Supardan and colleagues, 2019)."], "quench_ps": 13.8, "partly_crystallised": false, "density_g_cm3": 6.506, "optical_permittivity_zz": 3.673, "gap_ev": {"r2scan": 4.079, "hse06": 5.17, "dielectric_dependent_pbe0": 6.149, "dielectric_dependent_pbe0_with_vibrations": 5.86}, "cations": {"Ge": {"anions_around": 4.333, "median_bond_angstrom": 1.77}, "Ta": {"anions_around": 5.5, "median_bond_angstrom": 1.947}}, "largest_force_left_ev_angstrom": 0.035, "structure_from_learned_potential": {"lattice_angstrom": [[11.512, 0.0, 0.0], [0.0, 11.512, 0.0], [0.0, 0.0, 11.512]], "sites_fractional": [["Ge", 0.1725, 0.8481, 0.9951], ["O", 0.387, 0.8429, 0.2295], ["Ta", 0.4417, 0.4489, 0.0531], ["O", 0.7805, 0.5891, 0.7331], ["Ta", 0.0462, 0.255, 0.6427], ["O", 0.2821, 0.5125, 0.0103], ["O", 0.2058, 0.8359, 0.5512], ["Ta", 0.9099, 0.7227, 0.0123], ["O", 0.5276, 0.0561, 0.5629], ["O", 0.5832, 0.4528, 0.457], ["O", 0.4651, 0.6345, 0.5867], ["Ta", 0.3565, 0.7627, 0.5962], ["O", 0.4936, 0.2923, 0.108], ["O", 0.9138, 0.6447, 0.3322], ["O", 0.1324, 0.1789, 0.501], ["Ta", 0.2701, 0.5045, 0.328], ["Ta", 0.6225, 0.1255, 0.434], ["Ta", 0.6921, 0.5028, 0.8627], ["Ge", 0.6486, 0.7501, 0.8875], ["Ge", 0.1415, 0.0496, 0.8167], ["O", 0.2553, 0.6432, 0.6708], ["O", 0.0631, 0.3878, 0.0637], ["O", 0.1449, 0.2173, 0.7768], ["O", 0.9487, 0.5706, 0.0707], ["O", 0.3175, 0.7996, 0.9974], ["O", 0.8158, 0.426, 0.9514], ["O", 0.4273, 0.2145, 0.7228], ["O", 0.4509, 0.0282, 0.0845], ["O", 0.1686, 0.3644, 0.3321], ["Ge", 0.0621, 0.6584, 0.3116], ["O", 0.7649, 0.1723, 0.7696], ["O", 0.8177, 0.762, 0.1502], ["Ta", 0.7158, 0.407, 0.3672], ["Ta", 0.158, 0.9887, 0.5314], ["O", 0.9072, 0.1907, 0.5769], ["O", 0.0732, 0.8074, 0.2783], ["O", 0.1593, 0.6085, 0.4149], ["Ta", 0.9043, 0.6835, 0.7019], ["Ta", 0.9153, 0.0508, 0.0283], ["O", 0.0806, 0.1489, 0.2416], ["Ta", 0.1855, 0.2065, 0.3445], ["O", 0.6644, 0.2231, 0.5617], ["O", 0.3296, 0.179, 0.2713], ["Ta", 0.1607, 0.5175, 0.7051], ["O", 0.9987, 0.9723, 0.4416], ["O", 0.596, 0.4711, 0.9947], ["O", 0.9523, 0.7242, 0.8471], ["O", 0.8868, 0.2163, 0.0658], ["O", 0.7732, 0.8207, 0.419], ["Ta", 0.4481, 0.7824, 0.0892], ["O", 0.1579, 0.9504, 0.1102], ["O", 0.6795, 0.3889, 0.7495], ["O", 0.773, 0.9884, 0.6396], ["O", 0.0337, 0.087, 0.9235], ["O", 0.4055, 0.8691, 0.7036], ["Ta", 0.7157, 0.0177, 0.7937], ["O", 0.7605, 0.6616, 0.9542], ["O", 0.1471, 0.5773, 0.2036], ["O", 0.3367, 0.4372, 0.4709], ["Ta", 0.1263, 0.5376, 0.0268], ["Ta", 0.8499, 0.936, 0.5054], ["O", 0.9322, 0.3456, 0.7229], ["O", 0.4616, 0.6254, 0.0941], ["O", 0.1491, 0.8984, 0.8565], ["O", 0.0175, 0.5892, 0.6446], ["O", 0.1142, 0.3937, 0.5952], ["O", 0.806, 0.3931, 0.496], ["O", 0.4327, 0.8327, 0.4668], ["Ta", 0.4281, 0.0482, 0.6892], ["O", 0.7275, 0.8431, 0.7997], ["Ta", 0.7595, 0.7141, 0.292], ["Ge", 0.4927, 0.8728, 0.3345], ["O", 0.6425, 0.2588, 0.3358], ["Ta", 0.7854, 0.2899, 0.6523], ["O", 0.3569, 0.4415, 0.2028], ["Ta", 0.8971, 0.3777, 0.0825], ["O", 0.0963, 0.7175, 0.0249], ["O", 0.9271, 0.0032, 0.1902], ["O", 0.1994, 0.0095, 0.3652], ["Ta", 0.3157, 0.2637, 0.8316], ["O", 0.5758, 0.8279, 0.9946], ["O", 0.5333, 0.0186, 0.3381], ["Ta", 0.3906, 0.1665, 0.1154], ["O", 0.6031, 0.7879, 0.2658], ["O", 0.9095, 0.8102, 0.5989], ["O", 0.0758, 0.0342, 0.6746], ["O", 0.946, 0.8837, 0.0057], ["O", 0.2671, 0.403, 0.7572], ["O", 0.7617, 0.052, 0.4159], ["O", 0.5777, 0.6307, 0.831], ["Ge", 0.4586, 0.5321, 0.4757], ["O", 0.8244, 0.3928, 0.2276], ["O", 0.4163, 0.3669, 0.911], ["Ta", 0.0762, 0.9681, 0.2525], ["O", 0.1036, 0.5352, 0.8599], ["O", 0.2961, 0.0737, 0.8155], ["O", 0.4006, 0.6101, 0.3555], ["O", 0.2873, 0.2081, 0.9951], ["O", 0.5576, 0.0271, 0.8012], ["O", 0.7752, 0.0283, 0.95], ["O", 0.2997, 0.0474, 0.5805], ["O", 0.698, 0.5657, 0.3032]]}, "structure_after_r2scan": {"lattice_angstrom": [[11.776, -0.024, 0.491], [-0.024, 11.366, -0.021], [0.491, -0.021, 11.329]], "sites_fractional": [["Ge", 0.1323, 0.859, 0.9999], ["O", 0.4538, 0.8195, 0.2052], ["Ta", 0.4353, 0.4972, 0.0095], ["O", 0.7944, 0.5816, 0.7571], ["Ta", 0.0429, 0.2412, 0.6504], ["O", 0.2674, 0.5307, 0.9795], ["O", 0.1999, 0.8432, 0.542], ["Ta", 0.8938, 0.7199, 0.0413], ["O", 0.522, 0.0392, 0.5461], ["O", 0.578, 0.4294, 0.4689], ["O", 0.4514, 0.6345, 0.5707], ["Ta", 0.3415, 0.7631, 0.5835], ["O", 0.5131, 0.2315, 0.0548], ["O", 0.9545, 0.6441, 0.3537], ["O", 0.1275, 0.1913, 0.4938], ["Ta", 0.2927, 0.5136, 0.3078], ["Ta", 0.6369, 0.1001, 0.4264], ["Ta", 0.7001, 0.4814, 0.8625], ["Ge", 0.6481, 0.731, 0.8939], ["Ge", 0.1381, 0.0542, 0.8152], ["O", 0.2397, 0.648, 0.6648], ["O", 0.0553, 0.3867, 0.0669], ["O", 0.1409, 0.2304, 0.7764], ["O", 0.9334, 0.5647, 0.0816], ["O", 0.2751, 0.809, 0.0182], ["O", 0.8147, 0.4203, 0.9564], ["O", 0.4227, 0.2206, 0.6994], ["O", 0.4103, 0.0009, 0.0513], ["O", 0.1824, 0.383, 0.3221], ["Ge", 0.0934, 0.6761, 0.3084], ["O", 0.7423, 0.1443, 0.8002], ["O", 0.8396, 0.7663, 0.1968], ["Ta", 0.7262, 0.3931, 0.3939], ["Ta", 0.1678, 0.9989, 0.5165], ["O", 0.9001, 0.1369, 0.5952], ["O", 0.0907, 0.8234, 0.2656], ["O", 0.2064, 0.6395, 0.3945], ["Ta", 0.895, 0.7132, 0.7199], ["Ta", 0.9006, 0.0468, 0.0312], ["O", 0.0748, 0.1701, 0.2456], ["Ta", 0.1882, 0.2211, 0.3326], ["O", 0.6677, 0.1901, 0.5703], ["O", 0.3308, 0.1988, 0.2455], ["Ta", 0.1385, 0.5247, 0.702], ["O", 0.0087, 0.9793, 0.4391], ["O", 0.5932, 0.4639, 0.0027], ["O", 0.9392, 0.7215, 0.8662], ["O", 0.8758, 0.2129, 0.0688], ["O", 0.8248, 0.8035, 0.4887], ["Ta", 0.4245, 0.8324, 0.0491], ["O", 0.1398, 0.9818, 0.1004], ["O", 0.6755, 0.3659, 0.7539], ["O", 0.7323, 0.9768, 0.6554], ["O", 0.0134, 0.0872, 0.9118], ["O", 0.3873, 0.8706, 0.6911], ["Ta", 0.6837, 0.9891, 0.8169], ["O", 0.7416, 0.6815, 0.9973], ["O", 0.1604, 0.5801, 0.1953], ["O", 0.337, 0.4372, 0.453], ["Ta", 0.1173, 0.5415, 0.0257], ["Ta", 0.8671, 0.9653, 0.5472], ["O", 0.9138, 0.3107, 0.7286], ["O", 0.4527, 0.6629, 0.0218], ["O", 0.1457, 0.9021, 0.8517], ["O", 0.012, 0.6221, 0.6483], ["O", 0.0933, 0.3937, 0.6054], ["O", 0.8103, 0.3582, 0.5153], ["O", 0.4154, 0.8304, 0.444], ["Ta", 0.4202, 0.0487, 0.6803], ["O", 0.7384, 0.8141, 0.7935], ["Ta", 0.7976, 0.7139, 0.355], ["Ge", 0.5218, 0.8549, 0.3322], ["O", 0.6638, 0.2417, 0.3428], ["Ta", 0.7718, 0.2489, 0.6686], ["O", 0.3704, 0.4516, 0.1593], ["Ta", 0.8929, 0.3763, 0.0874], ["O", 0.0772, 0.7125, 0.0309], ["O", 0.9191, 0.0152, 0.1985], ["O", 0.2042, 0.0287, 0.3475], ["Ta", 0.3154, 0.2854, 0.8134], ["O", 0.5663, 0.8545, 0.9405], ["O", 0.5598, 0.0035, 0.3167], ["Ta", 0.3828, 0.1625, 0.084], ["O", 0.6451, 0.7757, 0.345], ["O", 0.9337, 0.87, 0.6604], ["O", 0.0854, 0.0517, 0.6697], ["O", 0.9625, 0.8809, 0.0197], ["O", 0.2588, 0.4184, 0.7411], ["O", 0.7719, 0.0196, 0.4209], ["O", 0.5874, 0.609, 0.8334], ["Ge", 0.4627, 0.5221, 0.4661], ["O", 0.8221, 0.3922, 0.2399], ["O", 0.421, 0.39, 0.8793], ["Ta", 0.064, 0.9892, 0.2558], ["O", 0.0802, 0.5297, 0.8603], ["O", 0.2877, 0.0831, 0.8081], ["O", 0.4389, 0.5887, 0.3282], ["O", 0.2859, 0.2321, 0.9794], ["O", 0.5335, 0.027, 0.7955], ["O", 0.7682, 0.9962, 0.9675], ["O", 0.3016, 0.0575, 0.5663], ["O", 0.7424, 0.5633, 0.3829]]}, "run_times": ["r²SCAN and HSE06 on the channel's crystal in our DFT code (8 atoms): 8 s on 16 vCPUs (Intel Xeon).", "melt, quench and vibrations of the glass with PET-MAD, 6 runs (102 atoms): 1,553 to 2,145 s each on 4 vCPUs (AMD EPYC).", "r²SCAN relaxation of the glass in our DFT code, 6 runs (102 atoms): 282 to 823 s each on 16 vCPUs (Intel Xeon).", "levels of the glass in our DFT code, once with HSE06 and twice with dielectric-dependent PBE0, 6 runs (102 atoms): 458 to 1,643 s each on 16 vCPUs (Intel Xeon).", "melt and quench of the insulator on the channel with PET-MAD, 10 runs (282 atoms): 891 to 1,731 s each on 16 vCPUs (AMD EPYC, Intel Xeon).", "r²SCAN relaxation of the stack in our DFT code, 10 runs (378 atoms): 292 to 641 s each on 16 vCPUs (Intel Xeon)."]}